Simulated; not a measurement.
{"formula": "C12H13BrO2", "space_group": "C2", "property": "refractive index and optical absorption", "method": {"name": "r²SCAN+rVV10 by independent particles, moved to HSE06's gap, without excitons, local fields, phonons or spin–orbit coupling", "program": "dft", "known_error": "In our tests on three crystals of molecules or rare-gas atoms the refractive index was 6 to 9% too high, partly because their relaxed cells are denser than the measured ones."}, "notes": ["Local fields, which are strong in a molecule or a molecular ion, would lower the index most along its bonds, and can halve the birefringence, though they hardly changed a carbonate's.", "The onsets rest on HSE06's gap, which is too narrow in such crystals, and leave out excitons, which lower a real edge and so take back much of that error, or reverse it. In our two tests, that gap lay 0.3 and 0.4 eV above the measured edge of absorption.", "Coordinates of k are in the reciprocal axes of the conventional cell.", "The remaining notes are on the crystal's structure and ground state.", "In a crystal of molecules, the gap in r²SCAN+rVV10 was typically 35 to 45% narrower than by G₀W₀ in our tests."], "values": {"refractive_index_at_long_wavelengths": 1.72, "electronic_permittivity": 2.97, "refractive_index_at_589_nm": 1.76, "refractive_index_at_589_nm_by_polarisation": {"nearly perpendicular to the bc plane": 1.62, "along b": 1.76, "at 9° from c": 1.87}, "birefringence_at_long_wavelengths": 0.224, "birefringence_at_589_nm": 0.249, "abbe_number": 31, "onset_of_direct_absorption_at_1_per_μm_eV": 5.07, "onset_above_band_gap_eV": 0.02, "onset_of_direct_absorption_at_10_per_μm_eV": 5.27, "direct_absorption_at_589_nm_per_μm": 0, "efficiency_of_an_ideal_solar_cell_0.5_μm_thick_by_direct_absorption_percent": 0.0}, "structure": {"cell": {"a": 18.043, "b": 5.302, "c": 11.349, "beta": 102.22}, "sites": [["C", "4c", 0.0342, 0, 0.31], ["C", "4c", 0.0456, 0.8088, 0.2153], ["C", "4c", 0.0772, 0.94, 0.4374], ["C", "4c", 0.0999, 0.476, 0.0272], ["C", "4c", 0.1039, 0.4017, 0.9115], ["C", "4c", 0.1291, 0.7838, 0.2015], ["C", "4c", 0.134, 0.6992, 0.0767], ["C", "4c", 0.1427, 0.553, 0.845], ["C", "4c", 0.162, 0.9124, 0.4515], ["C", "4c", 0.1712, 0.6016, 0.2958], ["C", "4c", 0.1721, 0.8468, 0.0073], ["C", "4c", 0.1767, 0.7767, 0.8907], ["H", "4c", 0.0264, 0.0135, 0.6908], ["H", "4c", 0.0114, 0.8636, 0.1274], ["H", "4c", 0.024, 0.6241, 0.2352], ["H", "4c", 0.0521, 0.1862, 0.2844], ["H", "4c", 0.0555, 0.7667, 0.4703], ["H", "4c", 0.0675, 0.091, 0.4981], ["H", "4c", 0.0702, 0.3566, 0.0797], ["H", "4c", 0.0782, 0.2271, 0.8741], ["H", "4c", 0.156, 0.9695, 0.2178], ["H", "4c", 0.1868, 0.0596, 0.4047], ["H", "4c", 0.1904, 0.9145, 0.5461], ["H", "4c", 0.1989, 1.0207, 0.0443], ["H", "4c", 0.2077, 0.8909, 0.8382], ["O", "4c", 0.1825, 0.6657, 0.4119], ["O", "4c", 0.193, 0.3951, 0.2714], ["Br", "4c", 0.1507, 0.4467, 0.6877]], "relaxed_in": "r²SCAN+rVV10", "starting_structure": "a measured one from the Crystallography Open Database"}, "ground_state": {"method": "r²SCAN+rVV10", "program": "dft", "energy_above_hull_meV_per_atom": 172, "magnetic_order": "none"}, "notes_on_the_results": {"notes": ["Every transition is moved up by 0.80 eV, which makes the least direct gap 5.07 eV, as in HSE06. That is also its band gap, to within 0.02 eV.", "The transition across r²SCAN+rVV10's least direct gap, at the zone-boundary point k = (0, 0, 0.5), is weak: its Kane energy 2|p|²/m is 0.60 eV, as a mean over polarisations. The first transition at that point whose mean Kane energy is 1 eV or more lies 0.51 eV higher.", "Some polarisation reaches 1 per μm at 5.07 eV, and at 5.26 eV all of them do, a spread of 0.19 eV. The first polarisation lies along b and the last at 21° from a, 90° apart.", "Up to 12 eV, the mean ε₂, smoothed by 0.1 eV, has peaks of 4.2 at 5.7 eV, 1.4 at 7.3 eV and 2.4 at 9.2 eV.", "The remaining notes are on the crystal's structure and ground state.", "Its volume ends 7% smaller than in the measured structure from which it began. The calculation leaves out thermal and zero-point expansion."]}, "run_times": {"this_property": ["HSE06 single point with band energies (56 atoms, 12 k-points, bands at 6 k-points): 49 s on 16 vCPUs (AMD EPYC).", "r²SCAN+rVV10 single point with independent-particle optics (56 atoms, 36 k-points, 212 bands, k·p interpolation between the k-points): 41 s on 16 vCPUs (AMD EPYC).", "r²SCAN+rVV10 single point with independent-particle optics (56 atoms, 36 k-points, 1 k-point for the optics, 84 empty bands): 36 s on 16 vCPUs (AMD EPYC).", "Together these used 34 vCPU-minutes."]}}